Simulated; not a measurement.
{"formula": "NaCo2Mo2O10H3", "space_group": "C2/m", "property": "electronic permittivity and Born charges", "method": {"name": "HSE06 perturbation theory, with the ions held, on the structure from r²SCAN+U (U = 2.3 eV on Co and 2.7 eV on Mo), in its magnetic order", "program": "dft", "known_error": "In our tests of HSE06 on 15 magnetic insulators, beside four in which it gave no value or didn't finish, the electronic permittivity was typically 6% from the measured one, and no crystal's mean error was much over 10%, except in two compounds of Eu, whose values were 20 and 51% too high, but no tested crystal was molecular or hydrogen-bonded."}, "notes": ["The indices and the reflectance, at normal incidence, hold well below the gap and above the vibrations, and the polarisability is by Clausius and Mossotti's relation. A single permittivity is a mean over directions, and the single index and the reflectance follow from the mean electronic permittivity. The principal indices are listed lowest first, and the birefringence is their spread.", "Tensors have x along a and y in the plane of a and b, and a Born tensor is that of the atom at its site's listed position, with a row for each direction of the field. An element's sites are numbered in the structure's order.", "The remaining notes are on the crystal's structure and ground state.", "In our tests on oxides, the gap in r²SCAN with a U missed measured ones by 0.5 eV on average, and was about as often too wide as too narrow.", "r²SCAN+U can choose the wrong magnetic order, or give one to a crystal that really has none."], "caution": "Some of these results are doubtful; see the notes after them.", "structure": {"cell": {"a": 9.272, "b": 6.355, "c": 7.626, "beta": 115.71}, "sites": [["Na", "2a", 0, 0, 0], ["Co", "4f", 0.25, 0.25, 0.5], ["Mo", "4i", 0.4192, 0, 0.212], ["O", "4i", 0.1453, 0, 0.5812], ["O", "4i", 0.2617, 0, 0.9812], ["O", "4i", 0.3307, 0, 0.3832], ["O", "8j", 0.0398, 0.2742, 0.2409], ["H", "2c", 0, 0, 0.5], ["H", "4i", 0.178, 0, 0.7217]], "relaxed_in": "r²SCAN+U (U = 2.3 eV on Co and 2.7 eV on Mo)", "starting_structure": "a calculated one from the Open Quantum Materials Database"}, "values": {"electronic_permittivity": 3.38, "refractive_index": 1.84, "principal_refractive_indices": [1.779, 1.849, 1.887], "birefringence": 0.108, "reflectance_below_the_gap": 0.087, "electronic_polarisability_Å3_per_formula_unit": 21.4, "electronic_permittivity_tensor": [[3.52, 0, 0.06], [0, 3.17, 0], [0.06, 0, 3.46]], "born_charges_e": [{"site": "Na", "mean": 1.27, "tensor": [[1.31, 0, -0.21], [0, 1.43, 0], [0.25, 0, 1.09]]}, {"site": "Co", "mean": 2.31, "tensor": [[2.62, -0.45, 0.32], [-0.34, 2.29, -0.63], [-0.07, 0.11, 2.02]]}, {"site": "Mo", "mean": 4.19, "tensor": [[4.35, 0, -0.4], [0, 3.7, 0], [0.16, 0, 4.53]]}, {"site": "O1", "mean": -1.66, "tensor": [[-2.1, 0, -0.55], [0, -1.41, 0], [-0.26, 0, -1.47]]}, {"site": "O2", "mean": -1.59, "tensor": [[-1.03, 0, -0.61], [0, -0.7, 0], [-0.94, 0, -3.05]]}, {"site": "O3", "mean": -1.91, "tensor": [[-2.56, 0, 1.37], [0, -1.16, 0], [1.16, 0, -2.02]]}, {"site": "O4", "mean": -1.6, "tensor": [[-1.68, 1.05, -0.37], [1.01, -1.99, 0.38], [-0.31, 0.2, -1.13]]}, {"site": "H1", "mean": 1.15, "tensor": [[2.27, 0, 1.26], [0, 0.43, 0], [0.95, 0, 0.76]]}, {"site": "H2", "mean": 0.65, "tensor": [[0.29, 0, 0.07], [0, 0.34, 0], [-0.03, 0, 1.33]]}]}, "ground_state": {"method": "r²SCAN+U", "program": "dft", "energy_above_hull_meV_per_atom": 0, "magnetic_order": "antiferromagnetic"}, "notes_on_the_results": {"notes": ["The structure's stability wasn't tested in HSE06. In r²SCAN+U a vibration at Γ is imaginary, at 594i cm⁻¹."]}, "run_times": {"this_property": ["HSE06 single point (36 atoms, 8 k-points, spin-polarised): 6.2 min on 16 vCPUs (AMD EPYC).", "HSE06 DFPT permittivity and Born charges with their ground state (36 atoms, 8 k-points, further k-points of its own for the field's response, spin-polarised): 6.8 min on 32 vCPUs (AMD EPYC).", "Together these used 5.3 vCPU-hours."]}}